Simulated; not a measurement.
{"step": "CH3CNHCH3* → CH3CNHCH2* + H*", "face": "Ir(111)", "about": "Part of a network of reactions for the thermal atomic layer deposition of Ir on itself. The slab was cut from the crystal at rev-vdW-DF2's lattice (a = 3.859 Å), and is 11.1 Å thick, with its lowest 67% of atoms held. In rev-vdW-DF2's tests of this slab with Cl, CO and an adatom, a finer k-mesh than the energies' moved an energy of adsorption by up to 0.02 eV (1.0%), a wider cell (where the site was the same) by 0.05 eV (2.3%), and more held layers by 0.06 eV (2.9%), where the percentages are of those energies' mean size.", "method": "Plane-wave PAW DFT in our DFT code. rev-vdW-DF2 made the structures and vibrations, from starts that learned potentials proposed, and r²SCAN+rVV10, optB88-vdW and RPBE are single points on those structures. optB88-vdW is close kin to rev-vdW-DF2, so their agreement shows little, and RPBE has no dispersion, so it binds large fragments too weakly. A star marks what is adsorbed. Each fragment is alone in its cell on a clean face, where a film that grows is crowded and rough. Energies are electronic, with no zero-point energy unless they say so. The slab is Ir96, with its lowest 64 atoms held, in a cell of 1.03 nm² by 27.5 Å, with a dipole correction. Its k-mesh is 2×2 shifted for structures and 3×3 shifted for energies, which are extrapolated from a Gaussian smearing of 0.2 eV. Each energy had a search for lower electronic states. rev-vdW-DF2's also tested for a magnet, and the other methods have spin only where it found one. Wavenumbers are with the slab held still, so by the reduced mass the stretch of a bond to one of its atoms is too low, by up to about half where that atom is much the lighter. Reactants and products are each at their lowest found, and apart, from runs that aren't among those timed here. Atoms count as bonded within 1.22 times the sum of their covalent radii plus 0.1 Å, and hollows of different stacking aren't told apart.", "search": "The learned potential PET-MAD began 18 scans and 40 guesses with the bonds half made, and refined the lowest, which it also tried at 24 other places. Another learned potential climbed from 32 copies of the lowest tops. DFT tried 2 of the lowest paths, and a lower one may exist. Moves between sites and conformers are taken to be faster than the step. One calculator jumped between all these structures, which is the likely cause of any warning on its trajectory's energy.", "known_errors": ["Against 15 barriers of small molecules on Ru, Rh, Ir and NiAl, derived from measurements (three are those of functionals that match molecular beams, one of them RPBE), the mean absolute error was 0.41 eV (46% of the mean size) in rev-vdW-DF2, 0.50 (55%) in r²SCAN+rVV10, 0.35 (39%) in optB88-vdW and 0.16 (18%) in RPBE. On average rev-vdW-DF2 put the 7 from the gas 0.56 eV (77%) too low, the 5 splittings on the surface 0.29 eV (31%) too low and the 3 recombinations 0.28 eV (22%) too high. In rev-vdW-DF2, 29 differences between them of over 0.2 eV (0.87 on average) were 58% off, and 86% had the right sign. So rev-vdW-DF2 missed our pass mark (0.2 eV and 25%, with differences under 50% off and 85% right in sign). RPBE met it. Trends between faces are barely tested. No measured case had a halogen, a precursor or a large ligand, or was on Mo or a silicide.", "A random 162 steps were searched again on PET-MAD alone, about three times as hard and from another seed. In rev-vdW-DF2 its top was over 0.1 eV lower (about 14% of a typical barrier) in 24, and that much higher in 11. Only 10 of the lower ones were converged saddles that lead to the products, and those were at most 0.5 eV lower.", "As a test of the program alone, VASP made r²SCAN+rVV10 single points on the same structures for 1099 steps of smaller fragments without spin. Its barriers differed from our DFT code's by a mean 0.004 eV (0.6% of their mean size), and by at most 0.03."], "outcome": "The top is a saddle that was converged on DFT's forces, with a negative curvature along its mode. DFT relaxations from its two sides gave the structures before and after it. Those could stop at 0.05 eV/Å, so either may be a shelf and no true minimum.", "top_above_the_reactants_eV": {"rev-vdW-DF2": 0.95, "r²SCAN+rVV10": 0.92, "optB88-vdW": 0.98, "RPBE": 0.89, "range": "0.09 eV, 10% of their mean size (0.06 eV without RPBE)"}, "reaction_energy_eV": {"rev-vdW-DF2": -0.11, "r²SCAN+rVV10": -0.19, "optB88-vdW": -0.13, "RPBE": -0.17, "range": "0.08 eV, 53% of their mean size (0.08 eV without RPBE)", "signs": "agree"}, "rates": {"about": "By transition-state theory, at kT/h over the highest in free energy of the top and the two sides, with no tunnelling, diffusion or count of equivalent paths. Where two fragments meet, a constant is per site, and is to be multiplied by both coverages. The adsorbate's atoms vibrate harmonically on a rigid slab, with imaginary modes and those under 50 cm⁻¹ raised to that, which understates the entropy of what is loosely bound.", "°C": [200, 300, 400], "forward": {"rev-vdW-DF2_zero_point_change_to_the_top_eV": -0.16, "rev-vdW-DF2_prefactor_over_the_top_at_300_°C_per_s": "3.1e+13", "log10_rate_constant_per_s": {"rev-vdW-DF2": [5.0, 6.5, 7.6], "r²SCAN+rVV10": [5.3, 6.8, 7.8], "optB88-vdW": [4.6, 6.3, 7.4], "RPBE": [5.6, 7.1, 8.1], "range": [1.0, 0.8, 0.7], "range_without_RPBE": [0.7, 0.5, 0.4]}}, "backward": {"rev-vdW-DF2_zero_point_change_to_the_top_eV": -0.03, "rev-vdW-DF2_prefactor_over_the_top_at_300_°C_per_s": "7.2e+12", "log10_rate_constant_per_s": {"rev-vdW-DF2": [1.9, 3.9, 5.2], "r²SCAN+rVV10": [1.4, 3.4, 4.8], "optB88-vdW": [1.4, 3.4, 4.9], "RPBE": [2.0, 3.9, 5.2], "range": [0.6, 0.5, 0.4], "range_without_RPBE": [0.5, 0.5, 0.4]}}}, "in_rev-vdW-DF2": {"apart": {"CH3CNHCH3*": "C to 2 Ir; N to 1 Ir", "CH3CNHCH2*": "C to 1 Ir (×2)", "H*": "H to 1 Ir"}, "along_the_path": {"before": {"eV_against_the_top_on_the_structures_mesh": -0.48, "parting_C8–H11_Å": 1.11, "bonded": "C to 1 Ir"}, "top": {"eV_against_the_top_on_the_structures_mesh": 0.0, "parting_C8–H11_Å": 1.42, "bonded": "C to 1 Ir (×2); H to 1 Ir"}, "after": {"eV_against_the_top_on_the_structures_mesh": -0.79, "parting_C8–H11_Å": 2.46, "bonded": "C to 1 Ir (×2); H to 3 Ir"}}, "at_the_top": {"bonds_to_the_slab_Å": {"C5–Ir(s)": [1.96], "C8–Ir(s)": [2.28], "H11–Ir(s)": [1.67]}, "own_bonds_Å": {"C1–C5": 1.51, "C5–N6": 1.33, "N6–C8": 1.44}, "bader_charge_e": 0.21, "bader_charges_e": {"C1": 0.01, "C5": 0.44, "N6": -1.13, "C8": 0.21}, "work_function_eV": {"clean": 5.75, "with_it": 4.15}, "d_band_centre_of_the_bonded_atoms_when_clean_eV": -2.13, "largest_move_of_a_slab_atom_Å": 0.21, "wavenumbers_cm-1": "780i 64 101 136 139 222 290 406 420 450 548 598 648 782 940 981 1056 1100 1123 1214 1328 1345 1388 1397 1431 1505 1886 2902 2927 2962 2976 2988 3392", "structure_Å": "C1 0.00 0.00 3.02; H2 0.42 0.98 2.76; H3 0.79 -0.74 2.81; H4 -0.23 -0.02 4.10; C5 -1.21 -0.27 2.16; N6 -2.34 -0.34 2.86; H7 -2.27 -0.16 3.87; C8 -3.66 -0.65 2.38; H9 -3.83 -1.74 2.31; H10 -4.40 -0.26 3.11; H11 -4.19 0.36 1.54; Ir(s) -1.08 -0.43 0.21; Ir(s) -3.83 -0.44 0.12"}}, "run_times": ["a search for a fragment's poses with the learned potential PET-MAD (107 atoms): 599 s on 16 vCPUs (AMD EPYC).", "a search for a step's saddles with the learned potential PET-MAD (107 atoms): 1,816 s on 16 vCPUs (AMD EPYC).", "rev-vdW-DF2 search for a saddle and its ends in our DFT code, with the learned potential PET-MAD choosing the steps (107 atoms): 887 s on 16 vCPUs (AMD EPYC).", "rev-vdW-DF2 relaxation of a slab in our DFT code (96 atoms): 58 s on 16 vCPUs (AMD EPYC).", "rev-vdW-DF2 single point on a slab in our DFT code, with a search for lower electronic states, 3 runs (96 to 107 atoms): 30 to 496 s each on 16 vCPUs (AMD EPYC).", "r²SCAN+rVV10 single point on a slab in our DFT code, with a search for lower electronic states, 2 runs (96 to 107 atoms): 206 to 279 s each on 16 vCPUs (AMD EPYC).", "optB88-vdW single point on a slab in our DFT code, with a search for lower electronic states, 2 runs (96 to 107 atoms): 52 to 176 s each on 16 vCPUs (AMD EPYC, Intel Xeon).", "RPBE single point on a slab in our DFT code, with a search for lower electronic states, 2 runs (96 to 107 atoms): 39 to 91 s each on 16 vCPUs (AMD EPYC).", "searches for saddles and their ends with a learned potential, and not DFT (107 atoms): 16 s on one shared H100.", "rev-vdW-DF2 force constants of an adsorbate by finite differences in our DFT code, 2 runs (107 atoms): 1,016 to 2,406 s each on 16 vCPUs (Intel Xeon)."]}